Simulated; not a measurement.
{"formula": "Sc2CuSi2", "space_group": "C2/m", "property": "magnetic ordering temperature, exchange couplings and magnons", "method": {"name": "r²SCAN linear response, with a classical Monte Carlo", "program": "The DFT code and UppASD 6.0.2"}, "notes": ["The spins are turned slightly, with all the electrons free to relax, and the energy is mapped on E = −Σ J e·e over pairs of unit vectors, so a positive J favours parallel spins.", "The model leaves out anisotropy, which can hold a collinear order against a small gain.", "The Curie–Weiss temperature is much rougher than an ordering temperature, and can have the wrong sign where couplings compete.", "A coupling's neighbours are the number of such pairs that an atom of its first site has, on average.", "An element's sites are numbered as they come in the structure."], "caution": "Some of these results are doubtful; see the notes after them.", "values": {"curie_temperature_K": null, "mean_field_temperature_K": null, "curie_weiss_temperature_K": 71, "model_keeps_the_order": false, "magnon_bandwidth_meV": null, "mean_spins_with_what_they_induce_μB": {"Sc2": 0.42}, "chief_couplings": [{"pair": "Sc2–Sc2", "distance_Å": 3.23, "neighbours": 1, "J_meV": 2.85}, {"pair": "Sc2–Sc2", "distance_Å": 3.39, "neighbours": 2, "J_meV": 5.79}, {"pair": "Sc2–Sc2", "distance_Å": 4.0, "neighbours": 2, "J_meV": 2.21}, {"pair": "Sc2–Sc2", "distance_Å": 5.32, "neighbours": 4, "J_meV": 0.42}, {"pair": "Sc2–Sc2", "distance_Å": 7.29, "neighbours": 1, "J_meV": -1.23}, {"pair": "Sc2–Sc2", "distance_Å": 7.38, "neighbours": 2, "J_meV": 0.51}, {"pair": "Sc2–Sc2", "distance_Å": 8.31, "neighbours": 2, "J_meV": -0.64}]}, "structure": {"cell": {"a": 9.858, "b": 3.997, "c": 9.504, "beta": 118.02}, "sites": [["Sc", "4i", 0.0026, 0, 0.3244], ["Sc", "4i", 0.1856, 0, 0.0997], ["Cu", "4i", 0.278, 0, 0.6425], ["Si", "4i", 0.3612, 0, 0.4311], ["Si", "4i", 0.4794, 0, 0.1159]], "relaxed_in": "r²SCAN", "starting_structure": "a calculated one from the Alexandria database"}, "ground_state": {"method": "r²SCAN", "program": "dft", "energy_above_hull_meV_per_atom": 21, "magnetic_order": "ferromagnetic", "kind_of_order_is_decided_in_this_method": false}, "notes_on_the_results": {"notes": ["No d or f shell in it has a moment of over 0.25 μB, so the model takes the atoms with the largest moments for its spins. Such moments needn't act as rigid spins, so its temperatures may be far off.", "In this calculation it is a metal.", "All of one atom's couplings add up to: Sc2 +18.5 meV. The model fades them out between 12 and 24 Å, and each sum is of the faded ones, though the chief couplings are given whole.", "Cooled in UppASD, the model ends in a spiral with a period of about 19 Å, 0.41 meV per spin below this order. That gain is 4.3% of the cooled state's energy. In that state the Sc2–Sc2 pairs at 8.13 Å that are parallel in this order have a mean cosine of −0.85, and the Sc2–Sc2 pairs at 8.31 Å that are parallel in this order have a mean cosine of −0.52.", "In a classical Monte Carlo (UppASD) the cooled state orders at 38 K, against 74 K in mean field. Since that state isn't the collinear order that was calculated, neither of its temperatures is given as a value. Couplings from small turns may not hold so far from the calculated order, so they suggest only that turning some spins would lower it. Moments this small change their size as they turn, which the model leaves out, so the temperatures may be wrong by a factor of two or more.", "The response is on a k-mesh of 540 points, with a smearing of 0.1 eV.", "A metal's distant couplings converge slowly. In our test on 142 metals of up to 16 atoms, by the force theorem, a k-mesh 1.5 times as fine, with the couplings faded out by 36 Å, changed the mean-field temperature by a median 1%. It changed those stiffnesses and magnon speeds that we would give as values by a median 3%, and one in ten by over 14%, and it reversed the order's stability against small turns in 9 of the metals.", "The remaining notes are on the crystal's structure and ground state.", "The magnetic order is undecided, since a rougher run with opposed spins, which are slight within the atomic spheres, ended near or below parallel spins and wasn't followed up. DFT often gives a metal weak moments that the real one lacks, so this one's may not be real."]}, "run_times": {"this_property": ["r²SCAN single point (10 atoms, 120 k-points, spin-polarised, light settings): 14 s on 4 vCPUs (AMD EPYC).", "r²SCAN single point with exchange couplings (10 atoms, 540 k-points, spin-polarised): 14 min on 8 vCPUs (Intel Xeon).", "UppASD, classical Heisenberg Monte Carlo temperature scan with the model's ground state (2 spins and 705 couplings per cell, supercells of some thousands of spins): 25 min on 2 vCPUs (AMD EPYC).", "Together these used 2.7 vCPU-hours."]}}